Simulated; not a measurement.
{"formula": "Cs3Fe2F9", "space_group": "P6_3/mmc", "property": "magnetic ground state among collinear orders", "method": {"name": "r²SCAN+U (U = 2.5 eV on Fe)", "program": "dft", "known_error": "On oxides and halides with a U in our tests, it told rightly whether a magnet has a net moment or is an antiferromagnet in 158 of 184, missed measured ordered moments by 0.3 μB on average, and gave an order to 10 of 11 that really have none. Its competing phases and elements may have used one too. Put on one zero, their energies agreed within 0.13 meV per atom in nine of ten, but about one magnetic run in fifty ended in another state."}, "notes": ["The moments are spins alone, and a site's is that within a sphere whose radius is about 0.4 of its atom's shortest bond.", "A label such as F1 counts that element's sites, in the structure's order.", "In our tests on five chlorides and bromides, the gap in r²SCAN with a U was up to 1.5 eV too narrow. We have tested no fluoride, whose gap may be several eV too narrow."], "caution": "Some of these results are doubtful; see the notes after them.", "values": {"magnetic_order": "antiferromagnetic", "kind_of_order_is_decided_in_this_method": false, "net_moment_μB_per_formula_unit": 0.0, "site_moments_μB": {"Fe": [3.99, -3.99], "F1": [0.12, -0.12], "F2": [0.13, -0.13]}, "list_of_orders": [{"order": "spins opposed in none of the Fe–Fe pairs at 2.91 Å, all at 4.46 Å and 2/3 at 6.34 Å", "energy_meV_per_magnetic_atom": -0.2}, {"order": "the ground state's order (spins opposed in none of the Fe–Fe pairs at 2.91 Å, all at 4.46 Å and none at 6.34 Å)", "energy_meV_per_magnetic_atom": -0.1}, {"order": "spins opposed in none of the Fe–Fe pairs at 2.91 Å, none at 4.46 Å and 2/3 at 6.34 Å", "energy_meV_per_magnetic_atom": -0.1}, {"order": "parallel spins", "energy_meV_per_magnetic_atom": 0}, {"order": "spins opposed in all of the Fe–Fe pairs at 2.91 Å, all at 4.46 Å and 2/3 at 6.34 Å", "energy_meV_per_magnetic_atom": 2.4}]}, "structure": {"cell": {"a": 6.341, "c": 14.754}, "sites": [["Cs", "2c", "1/3", "2/3", 0.25], ["Cs", "4f", "1/3", "2/3", 0.5688], ["Fe", "4e", 0, 0, 0.1513], ["F", "6h", 0.867, 0.734, 0.25], ["F", "12k", 0.151, 0.302, 0.093]], "relaxed_in": "r²SCAN+U (U = 2.5 eV on Fe)", "starting_structure": "a measured one from the Crystallography Open Database"}, "ground_state": {"method": "r²SCAN+U", "program": "dft", "energy_above_hull_meV_per_atom": 0}, "notes_on_the_results": {"notes": ["By their coarse meshes of k-points, the list's energies can be several meV off.", "The magnetic order is undecided, since the lowest states are too close to rank with confidence. One of them has a net moment of 10.0 μB per formula unit, and the values are for another. Spins are parallel out to 2.91 Å, and opposed in all of the Fe–Fe pairs at 4.46 Å and in none at 6.34 Å. The spins form (001) layers 2.9 to 4.5 Å apart, two up and two down.", "This is the lowest state found from 11 collinear starts. The list's distances and energies, per Fe, are from rougher runs with fewer k-points, on the structure relaxed from parallel spins. With the full k-points, and relaxed only where that promised a gain, this state lies 0.1 meV per Fe below parallel spins. Relaxing this order promised next to no gain, so its structure is the one to which the parallel start relaxed. The order that is lowest in the list has no final run to set against this one, so the pattern of the opposed spins is in doubt. In the rougher runs, an opposed order at +2.4 meV per Fe has a gap in r²SCAN+U that is 0.15 eV wider than parallel spins'. The list leaves out further states, from +1.2 up."]}}